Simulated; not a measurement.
{"formula": "RbPu2Cl5", "space_group": "I4/mcm", "property": "Bader charges", "method": {"name": "r²SCAN+U (U = 1 eV on Pu), with Bader's analysis of the density", "program": "our DFT code", "known_error": "In our tests on over 100 crystals, our DFT code's and VASP's mean charges of an element differed by 0.01 e in the median, and by about 0.3 e at most, in perchlorates, where our DFT code's match a calculation with all the electrons."}, "notes": ["A Bader charge is not an oxidation state: in a salt it's usually smaller, and in an alloy it also counts how the atoms share the space.", "Our own script averages the atoms' charges, and gives any maximum of the density on a bond between two like atoms of a non-metal or metalloid to those atoms.", "The values leave out spin–orbit coupling.", "The remaining notes are on the crystal's structure and ground state.", "In our tests, r²SCAN+U put plutonium's dihalides, Pu₂Cl₅ and Pu₂Br₅ 40 to 110 meV per atom below mixtures of the metal and the trihalide. That is doubtful, since a study of the phase diagram of Pu and PuCl₃ found no lower chloride (Los Alamos report LADC-5728).", "The ground state's two gaps alone don't show whether spin–orbit coupling has inverted the bands.", "With spin–orbit coupling a gap in r²SCAN+U is usually too narrow, unless the bands are inverted, so it needn't be nearer the real one than the gap without.", "r²SCAN+U can choose the wrong magnetic order, or give one to a crystal that really has none."], "caution": "The crystal's structure or ground state is in some doubt; see the notes after the results.", "values": {"mean_charges_e": {"Rb": 0.88, "Pu": 1.54, "Cl": -0.79}, "mean_basin_volumes_Å3": {"Rb": 28.0, "Pu": 22.5, "Cl": 30.6}}, "structure": {"cell": {"a": 8, "c": 14.118}, "sites": [["Rb", "4a", 0, 0, 0.25], ["Pu", "8h", 0.1524, 0.6524, 0], ["Cl", "4c", 0, 0, 0], ["Cl", "16l", 0.1493, 0.6493, 0.371]], "relaxed_in": "r²SCAN+U (U = 1 eV on Pu)", "starting_structure": "a calculated one from the Alexandria database"}, "ground_state": {"method": "r²SCAN+U", "program": "our DFT code", "energy_above_hull_meV_per_atom": 0, "magnetic_order": "ferromagnetic", "kind_of_order_is_decided_in_this_method": false}, "notes_on_the_results": {"notes": ["The remaining notes are on the crystal's structure and ground state.", "The lowest calculated mixture of competing phases rests on the fitted energy of Pu, with which that metal's compounds can be off by 1 eV for each of its atoms. Alloys and other metal-rich compounds of Pu are left out in r²SCAN+U, and one of them might lower the mixture.", "The ground state's moments on plutonium are the spins alone, without the orbital moments that spin–orbit coupling brings. The real moments on plutonium, and their order, may be quite different, or they may vanish.", "The magnetic order is undecided, since the lowest states are too close to rank with confidence.", "The gap depends on the order: in r²SCAN+U and on the same k-points, another state, with opposed spins and no net moment, has a gap that is 0.06 eV wider."]}, "run_times": {"this_property": ["Our DFT code, r²SCAN+U single point with Bader charges (16 atoms, 128 k-points, spin-polarised): 44 s on 16 vCPUs (Intel Xeon)."]}}